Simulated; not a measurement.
{"formula": "V5Ir4Pt", "space_group": "P4/mmm", "property": "magnetic moments under pressure", "method": {"name": "r²SCAN, from cells of slightly less and more volume with the shape and atoms relaxed, at 0 K", "program": "dft", "known_error": "In our tests of r²SCAN on three strongly magnetic metals, the net moment's fall with pressure was within 12% of the measured one in two of them, but three times too small in YFe₂, and in 29 crystals whose d ln m/d ln V was 1 or more, another meta-GGA found no magnetic order in half, and typically differed by a factor of two in the rest."}, "notes": ["The values leave out spin–orbit coupling."], "caution": "The crystal's structure or ground state is in some doubt; see the notes after the results.", "values": {"log_moment_slope_with_log_volume": 10.5, "hydrostatic_bulk_modulus_GPa": 270}, "structure": {"cell": {"a": 2.732, "c": 18.444}, "sites": [["V", "1a", 0, 0, 0], ["V", "2g", 0, 0, 0.198], ["V", "2g", 0, 0, 0.3951], ["Ir", "2h", 0.5, 0.5, 0.0987], ["Ir", "2h", 0.5, 0.5, 0.2963], ["Pt", "1d", 0.5, 0.5, 0.5]], "relaxed_in": "r²SCAN", "starting_structure": "a calculated one from the Alexandria database"}, "ground_state": {"method": "r²SCAN", "program": "dft", "energy_above_hull_meV_per_atom": 48, "magnetic_order": "antiferromagnetic"}, "notes_on_the_results": {"notes": ["With 2% less and more volume (steps of 0.02 in ln V), and the shape and atoms relaxed, in the same magnetic order, the pressure changes by +5.63 and −5.18 GPa, which is a bulk modulus of 270 GPa. Each 1% of volume changes a by 0.36% and c by 0.28%.", "The integral of the spin density's size, which is 0.17 μB per atom, changes by −22.94% when squeezed and by +19.09% when stretched, so d ln m/d ln V is 10.51.", "The remaining notes are on the crystal's structure and ground state.", "DFT often gives a metal weak moments that the real one lacks, so this one's may not be real."]}, "run_times": {"this_property": ["r²SCAN relaxation in a fixed cell, 9 runs (20 atoms, 324 k-points, spin-polarised, 3 steps): 67 s to 2.1 min each on 16 vCPUs, summing to 12 min."]}}